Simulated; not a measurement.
{"formula": "LaCuGa3", "space_group": "I-4m2", "property": "plasma frequency and Fermi velocity", "method": {"name": "r²SCAN", "program": "The DFT code and BoltzTraP2 26.3.1", "known_error": "In our tests on 28 metals, its plasma frequencies missed the measured ones by 13% in the median and were mostly too high, most of all in the magnets Fe and FeSn, at 1.7 and 2.6 times the measured."}, "notes": ["BoltzTraP2 interpolated the bands from 525 irreducible k-points. The sums over the Fermi surface are at 300 K, without spin–orbit coupling. The plasma frequency is Drude's, unscreened. All electrons are taken to have one mean free path λ, which isn't calculated. Correlations that make electrons heavier are left out."], "structure": {"cell": {"a": 4.252, "c": 10.526}, "sites": [["La", "2a", 0, 0, 0], ["Cu", "2c", 0, 0.5, 0.25], ["Ga", "2d", 0, 0.5, 0.75], ["Ga", "4e", 0, 0, 0.3802]], "relaxed_in": "r²SCAN", "starting_structure": "a calculated one from the Materials Project"}, "values": {"plasma_frequency_eV": 4.74, "rms_fermi_velocity_1e5_m_per_s": 7.87, "resistivity_times_mean_free_path_1e-16_ohm_m2": 17.8, "lowest_plasma_frequency_eV": 4.27, "highest_plasma_frequency_eV": 4.96, "resistivity_times_mean_free_path_along_best_axis_1e-16_ohm_m2": 16.8, "resistivity_times_mean_free_path_along_worst_axis_1e-16_ohm_m2": 20.3}, "ground_state": {"method": "r²SCAN", "program": "dft", "energy_above_hull_meV_per_atom": 20, "magnetic_order": "none"}, "notes_on_the_results": {"notes": ["The plasma frequency is 4.96 eV in the ab plane and 4.27 along c, with a root mean square of 4.74. On their own k-mesh, these sums have 0.26 states per eV and atom at the Fermi level.", "The resistivity times λ is 16.8 × 10⁻¹⁶ Ω m² in the ab plane and 20.3 along c, with a harmonic mean of 17.8.", "The remaining notes are on the crystal's structure and ground state.", "The crystal lies 20 meV per atom above another structure of this formula, a measured one (COD 4344611) in space group I4mm."]}, "run_times": {"this_property": ["r²SCAN single point with band energies, 4 runs (5 atoms, 512 k-points): from 16 s (bands at 89 k-points) to 67 s (bands at 320 k-points) on 4 vCPUs, summing to 2.1 min.", "r²SCAN single point with band energies (5 atoms, 512 k-points, bands at 525 k-points): 7 s on 16 vCPUs (AMD EPYC).", "BoltzTraP2, band interpolation and Boltzmann transport, 3 runs (5 atoms, 3 bands): from 7 s (210 irreducible k-points) to 8 s (525 irreducible k-points) on 4 vCPUs (AMD EPYC), summing to 23 s.", "Together these used 12 vCPU-minutes."]}}